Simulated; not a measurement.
{"material": "YNi₃ on Si(111)", "family": "metallic compounds on silicon and germanium", "design": {"semiconductor": "Si", "face": "(111)", "contact": "YNi3"}, "name": "YNi₃ on Si(111)", "semiconductor": "Si", "semiconductor_face": "(111)", "contact": "YNi3", "contact_structure": "relaxed from COD 2310248", "contact_space_group": "R-3m", "spin": "none, so any magnetic order is left out", "terminating_element": null, "segregated_element": null, "method": "Periodic cells of alternating semiconductor and contact, each with two interfaces and its own orientation of the contact, which takes the strain. The learned potential PET-MAD chose each cell's endings and arrangement. Our DFT code then relaxed all but the semiconductor's middle in r²SCAN (PAW, 480 eV). A barrier joins r²SCAN's Fermi level to the bulk's HSE06 band edges through the electrostatic potential in that middle, with spin–orbit coupling in the valence edge. It and the interface energy are means of the cell's two interfaces. The interface energy is against the bulk semiconductor and the strained contact, whose strain energy is the learned potential's, at the chemical potentials given, which are in the middle of any range that is left free, and against the pure element for any added atoms. That with no reservoir has each cell at the potentials that favour it least, of those that the two crystals allow. A relaxation has settled once its forces are under 0.12 eV/Å and the next step promises under 0.03 eV, or once they are under 0.35 eV/Å and two steps have gained under 0.03 eV.", "check_against_measurements": {"summary": "This method failed its comparison with measurements on such contacts. Against published barriers of 12 compound contacts on Si and Ge, half of them sputtered nitrides and most with one reading, it was 0.30 eV off (root mean square). The difference between two contacts was 0.36 eV off, which is worse than the 0.26 eV of predicting none, and had the right sign in only 7 of 18 pairs that differ by 0.2 eV or more. Three of the nitrides, including the worst miss, had an amorphous layer at the interface, which the calculation lacks, but it fails without them too. SiGe and interface energies are unchecked. So these values are this method's, and aren't known to be a real contact's.", "properties": {}}, "notes": ["every interface is clean and at 0 K; the search lets the outer 3 to 4 Å of each crystal mix, which for a reactive metal can take up most or all of the contact, as that may be only 11 Å thick", "the search is short and can miss the lowest arrangement, and the barriers have no image lowering or band bending", "the k-mesh is shifted to leave out the zone's centre, so states at a band's very edge aren't sampled; a negative barrier means that the Fermi level lies in the band, and its size is rough", "VASP supplied the band edges' small steps from the k-mesh to the true extrema, and the spin–orbit shift"], "caution": "Some of these results are doubtful; see the notes after them.", "electron_barrier_eV": 0.48, "hole_barrier_eV": 0.64, "hse06_band_gap_eV": 1.12, "interface_energy_J_per_m2": -0.49, "interface_energy_with_no_reservoir_J_per_m2": -0.45, "values_are": "means over the cells", "cells_without_a_result": 0, "barrier_standard_error_eV": 0.07, "barrier_standard_error_is": "from the 0.14 eV by which such a contact's cells usually scatter", "chemical_potentials_against_the_elements_eV": {"Si": 0.0, "Y": -0.72, "Ni": -0.24}, "cells": [{"contact_face": "(0001)", "contact_strains_percent": [3.2, 3.2], "area_angstrom2": 89.7, "formula": "Ni79Si112Y27", "electron_barrier_eV": 0.36, "hole_barrier_eV": 0.76, "interface_energy_J_per_m2": -0.68, "rough_electron_barriers_at_the_semiconductors_upper_and_lower_faces_from_the_field_in_its_middle_eV": [0.21, 0.51], "depth_of_the_deepest_atom_whose_bonding_differs_from_the_bulks_angstrom": 4.0, "k_mesh": [4, 4, 1], "largest_force_eV_per_angstrom": 0.086, "relaxation_settled": true, "thickest_mixed_layer_angstrom": 3.3, "contact_atoms": 106, "contact_atoms_over_3.6_angstrom_from_the_semiconductors": 60, "structure_from_the_learned_potential": {"lattice_angstrom": [[-1.923, 9.993, 0.0], [-7.693, -6.662, 0.0], [-0.433, 4.09, 41.028]], "species": ["Ni", "Y", "Ni", "Ni", "Ni", "Ni", "Y", "Ni", "Ni", "Ni", "Y", "Y", "Si", "Si", "Si", "Si", "Si", "Si", "Ni", "Ni", "Ni", "Ni", "Ni", "Ni", "Ni", "Si", "Si", "Ni", "Ni", "Y", "Si", "Si", "Si", "Ni", "Si", "Si", "Si", "Ni", "Si", "Si", "Si", "Si", "Si", "Si", "Si", "Si", "Si", "Si", "Si", "Si", "Si", "Si", "Si", "Si", "Si", "Si", "Si", "Si", "Si", "Si", "Si", "Si", "Si", "Si", "Si", "Si", "Si", "Si", "Si", "Si", "Si", "Si", "Si", "Si", "Si", "Si", "Si", "Si", "Si", "Si", "Si", "Si", "Si", "Si", "Si", "Si", "Si", "Si", "Si", "Si", "Si", "Si", "Si", "Si", "Si", "Si", "Si", "Si", "Si", "Si", "Si", "Si", "Si", "Si", "Si", "Si", "Si", "Si", "Si", "Si", "Si", "Si", "Si", "Si", "Si", "Si", "Si", "Si", "Si", "Si", "Si", "Si", "Y", "Y", "Si", "Si", "Si", "Si", "Si", "Si", "Si", "Si", "Si", "Si", "Ni", "Ni", "Ni", "Ni", "Ni", "Ni", "Ni", "Ni", "Si", "Si", "Si", "Si", "Y", "Y", "Y", "Y", "Ni", "Ni", "Ni", "Ni", "Y", "Y", "Y", "Y", "Ni", "Ni", "Ni", "Ni", "Ni", "Ni", "Ni", "Ni", "Ni", "Ni", "Ni", "Ni", "Ni", "Ni", "Ni", "Ni", "Y", "Y", "Y", "Y", "Ni", "Ni", "Ni", "Ni", "Ni", "Ni", "Ni", "Ni", "Ni", "Ni", "Ni", "Ni", "Ni", "Ni", "Ni", "Ni", "Y", "Y", "Y", "Y", "Ni", "Ni", "Ni", "Ni", "Y", "Y", "Y", "Y", "Ni", "Ni", "Ni", "Ni", "Ni", "Ni", "Ni", "Ni", "Ni", "Ni", "Ni", "Ni"], "cartesian_positions_angstrom": [[-1.735, 8.143, -14.511], [-6.554, -5.674, -14.439], [-4.573, 0.028, -14.435], [-1.682, 0.479, -14.452], [-2.745, 5.35, -14.393], [-6.495, 2.027, -14.403], [-4.586, 7.515, -14.389], [-0.861, 3.176, -14.344], [-5.565, 4.791, -14.297], [-5.541, -2.903, -14.254], [-3.72, 2.62, -14.204], [-7.467, -0.591, -14.08], [-2.725, 9.142, -12.781], [-4.828, -1.288, -12.733], [-6.262, 3.371, -12.641], [-1.759, 4.426, -12.629], [-1.282, 1.74, -12.556], [-6.49, 5.884, -12.531], [-2.954, -0.035, -12.478], [-8.139, 1.994, -12.472], [-2.287, 6.829, -12.449], [-7.293, -3.268, -12.243], [-4.15, 4.913, -12.095], [-5.592, 1.034, -11.937], [-8.184, 4.357, -11.48], [-6.527, -1.336, -11.152], [-4.634, 2.97, -10.869], [-2.33, 3.215, -10.73], [-1.137, 0.224, -10.661], [-2.987, -2.345, -10.625], [-1.928, 8.314, -10.629], [-3.552, 0.847, -10.545], [-2.349, 5.707, -10.538], [-7.953, 0.221, -10.548], [-5.787, -3.556, -10.475], [-7.08, 2.366, -10.473], [-8.009, -4.403, -10.288], [-4.053, 4.676, -9.503], [-5.825, 3.306, -8.491], [-0.099, -0.004, -8.449], [-1.839, 3.293, -8.399], [-7.678, 0.003, -8.341], [-3.827, 0.075, -8.288], [-3.733, 6.579, -8.163], [-5.723, -3.353, -8.153], [-7.727, 4.384, -7.518], [-3.772, -2.208, -7.488], [-5.771, 1.124, -7.483], [-7.676, -2.196, -7.473], [-1.91, 1.118, -7.436], [-1.863, 7.785, -7.446], [-3.754, 4.332, -7.37], [-7.693, -2.221, -5.104], [-1.923, 7.773, -5.104], [-5.77, 1.11, -5.104], [-7.693, 4.442, -5.104], [-1.923, 1.11, -5.104], [-3.846, 4.442, -5.104], [-3.846, -2.221, -5.104], [-5.77, -1.11, -4.318], [-7.693, 2.221, -4.318], [-3.846, 2.221, -4.318], [-5.77, 5.552, -4.318], [-7.693, -4.442, -4.318], [-1.923, 5.552, -4.318], [-1.923, -1.11, -4.318], [-5.77, -1.11, -1.963], [-7.693, 2.221, -1.963], [-3.846, 2.221, -1.963], [-5.77, 5.552, -1.963], [-7.693, -4.442, -1.963], [-1.923, 5.552, -1.963], [-1.923, -1.11, -1.963], [-3.846, 0.0, -1.178], [-5.77, 3.331, -1.178], [-1.923, 3.331, -1.178], [-3.846, 6.662, -1.178], [-5.77, -3.331, -1.178], [-7.693, 0.0, -1.178], [-1.923, 9.993, -1.178], [-3.846, 0.0, 1.178], [-5.77, 3.331, 1.178], [-1.923, 3.331, 1.178], [-3.846, 6.662, 1.178], [-5.77, -3.331, 1.178], [-7.693, 0.0, 1.178], [-1.923, 9.993, 1.178], [-1.923, 1.11, 1.963], [-3.846, 4.442, 1.963], [-7.693, -2.221, 1.963], [-1.923, 7.773, 1.963], [-3.846, -2.221, 1.963], [-5.77, 1.11, 1.963], [-7.693, 4.442, 1.963], [-1.923, 1.11, 4.318], [-3.846, 4.442, 4.318], [-7.693, -2.221, 4.318], [-1.923, 7.773, 4.318], [-3.846, -2.221, 4.318], [-5.77, 1.11, 4.318], [-7.693, 4.442, 4.318], [-7.693, -4.442, 5.104], [-1.923, 5.552, 5.104], [-5.77, -1.11, 5.104], [-7.693, 2.221, 5.104], [-1.923, -1.11, 5.104], [-3.846, 2.221, 5.104], [-5.77, 5.552, 5.104], [-7.7, -4.458, 7.394], [-3.828, 2.192, 7.433], [-7.731, 2.282, 7.431], [-5.775, -1.106, 7.44], [-1.907, 5.519, 7.506], [-5.804, 5.532, 7.51], [-1.929, -1.084, 7.526], [-7.633, 0.107, 8.229], [-5.744, 3.226, 8.258], [-3.903, 0.002, 8.282], [-5.885, -3.297, 8.298], [-3.852, 6.666, 8.301], [-7.685, -6.603, 8.316], [-1.909, 3.196, 8.32], [-1.41, 5.329, 10.377], [-6.204, 5.283, 10.44], [-4.588, 0.244, 10.548], [-7.192, 0.695, 10.588], [-6.835, -3.318, 10.583], [-7.359, -5.865, 10.564], [-5.542, 2.537, 10.607], [-3.871, 7.144, 10.634], [-1.569, 2.39, 10.645], [-3.714, 4.029, 11.193], [-1.892, 8.201, 11.279], [-4.061, -1.958, 11.325], [-6.289, -1.158, 11.408], [-7.553, 2.772, 11.512], [-3.616, 1.826, 11.728], [-3.361, 5.828, 12.471], [-5.669, -3.207, 12.604], [-1.958, -1.639, 12.65], [-2.051, 3.491, 12.664], [-9.613, 3.279, 12.717], [-2.099, 0.711, 12.87], [-7.739, -2.043, 12.931], [-7.71, 4.52, 12.953], [-5.353, 6.584, 13.136], [-5.017, 3.612, 13.761], [-8.722, 0.66, 13.863], [-4.469, -0.71, 13.892], [-7.922, -4.409, 14.47], [-3.097, 1.744, 14.703], [-7.931, 3.362, 14.865], [-4.038, 6.717, 14.87], [-6.963, -1.569, 14.942], [-2.217, 4.607, 15.346], [-1.299, -0.636, 15.395], [-4.96, -3.832, 15.523], [-6.078, 1.247, 15.774], [-1.716, 2.016, 16.823], [-5.508, -1.317, 16.858], [-2.625, 6.996, 16.829], [-6.494, 3.695, 16.834], [-4.06, 2.888, 16.75], [-7.965, -0.493, 16.837], [-3.134, -2.154, 16.844], [-6.991, -5.516, 16.876], [-3.617, 0.352, 16.748], [-7.447, -2.984, 16.894], [-4.55, 5.33, 16.832], [-8.481, 2.001, 16.829], [-4.046, -0.993, 18.752], [-7.961, -4.399, 18.763], [-5.044, 3.932, 18.744], [-8.888, 0.615, 18.775], [-5.061, -3.812, 18.799], [-1.199, -0.483, 18.747], [-6.012, 1.165, 18.907], [-2.167, 4.491, 18.728], [-3.187, 1.713, 18.745], [-6.979, -1.552, 18.788], [-4.078, 6.73, 18.765], [-7.906, 3.354, 18.777], [-5.528, -1.319, 20.697], [-1.707, 2.0, 20.672], [-6.497, 3.672, 20.706], [-2.652, 7.009, 20.7], [-3.128, -2.156, 20.696], [-6.967, -5.501, 20.683], [-4.091, 2.834, 20.693], [-7.928, -0.485, 20.722], [-3.614, 0.352, 20.716], [-7.452, -2.988, 20.678], [-4.572, 5.34, 20.686], [-8.411, 2.015, 20.716], [-5.048, -3.836, 22.071], [-1.197, -0.497, 22.064], [-6.019, 1.198, 22.147], [-2.171, 4.51, 22.045], [-4.104, -1.04, 22.714], [-7.938, -4.393, 22.674], [-5.052, 3.94, 22.698], [-8.888, 0.643, 22.715], [-3.13, 1.728, 23.326], [-6.972, -1.594, 23.305], [-4.087, 6.729, 23.376], [-7.942, 3.389, 23.437], [-2.681, -0.788, 24.718], [-6.477, -4.089, 24.667], [-3.582, 4.232, 24.666], [-7.451, 0.908, 24.788], [-5.056, 0.061, 24.765], [-1.201, 3.411, 24.635], [-6.011, 5.073, 24.666], [-2.188, 8.381, 24.712], [-4.589, -2.435, 24.708], [-0.76, 0.854, 24.674], [-5.513, 2.568, 24.765], [-1.66, 5.911, 24.664]]}, "structure_relaxed_in_r2scan": {"lattice_angstrom": [[-1.923, 9.993, 0.0], [-7.693, -6.662, 0.0], [-0.438, 4.09, 41.005]], "species": ["Ni", "Y", "Ni", "Ni", "Ni", "Ni", "Y", "Ni", "Ni", "Ni", "Y", "Y", "Si", "Si", "Si", "Si", "Si", "Si", "Ni", "Ni", "Ni", "Ni", "Ni", "Ni", "Ni", "Si", "Si", "Ni", "Ni", "Y", "Si", "Si", "Si", "Ni", "Si", "Si", "Si", "Ni", "Si", "Si", "Si", "Si", "Si", "Si", "Si", "Si", "Si", "Si", "Si", "Si", "Si", "Si", "Si", "Si", "Si", "Si", "Si", "Si", "Si", "Si", "Si", "Si", "Si", "Si", "Si", "Si", "Si", "Si", "Si", "Si", "Si", "Si", "Si", "Si", "Si", "Si", "Si", "Si", "Si", "Si", "Si", "Si", "Si", "Si", "Si", "Si", "Si", "Si", "Si", "Si", "Si", "Si", "Si", "Si", "Si", "Si", "Si", "Si", "Si", "Si", "Si", "Si", "Si", "Si", "Si", "Si", "Si", "Si", "Si", "Si", "Si", "Si", "Si", "Si", "Si", "Si", "Si", "Si", "Si", "Si", "Si", "Si", "Y", "Y", "Si", "Si", "Si", "Si", "Si", "Si", "Si", "Si", "Si", "Si", "Ni", "Ni", "Ni", "Ni", "Ni", "Ni", "Ni", "Ni", "Si", "Si", "Si", "Si", "Y", "Y", "Y", "Y", "Ni", "Ni", "Ni", "Ni", "Y", "Y", "Y", "Y", "Ni", "Ni", "Ni", "Ni", "Ni", "Ni", "Ni", "Ni", "Ni", "Ni", "Ni", "Ni", "Ni", "Ni", "Ni", "Ni", "Y", "Y", "Y", "Y", "Ni", "Ni", "Ni", "Ni", "Ni", "Ni", "Ni", "Ni", "Ni", "Ni", "Ni", "Ni", "Ni", "Ni", "Ni", "Ni", "Y", "Y", "Y", "Y", "Ni", "Ni", "Ni", "Ni", "Y", "Y", "Y", "Y", "Ni", "Ni", "Ni", "Ni", "Ni", "Ni", "Ni", "Ni", "Ni", "Ni", "Ni", "Ni"], "cartesian_positions_angstrom": [[-1.723, 8.165, -14.508], [-6.559, -5.674, -14.43], [-4.574, 0.007, -14.435], [-1.67, 0.443, -14.459], [-2.72, 5.299, -14.4], [-6.534, 2.042, -14.41], [-4.576, 7.486, -14.37], [-0.922, 3.151, -14.355], [-5.571, 4.769, -14.316], [-5.517, -2.915, -14.262], [-3.73, 2.592, -14.187], [-7.466, -0.608, -14.092], [-2.753, 9.114, -12.765], [-4.823, -1.298, -12.726], [-6.272, 3.366, -12.641], [-1.747, 4.399, -12.603], [-1.27, 1.725, -12.555], [-6.49, 5.867, -12.511], [-2.96, -0.016, -12.47], [-8.168, 1.973, -12.455], [-2.298, 6.793, -12.464], [-7.276, -3.298, -12.295], [-4.186, 4.908, -12.122], [-5.57, 1.083, -11.922], [-8.17, 4.371, -11.537], [-6.541, -1.361, -11.189], [-4.648, 2.985, -10.885], [-2.362, 3.203, -10.688], [-1.047, 0.203, -10.68], [-3.021, -2.311, -10.619], [-1.967, 8.232, -10.638], [-3.48, 0.905, -10.55], [-2.384, 5.678, -10.551], [-7.955, 0.203, -10.535], [-5.807, -3.548, -10.483], [-7.072, 2.34, -10.485], [-8.015, -4.39, -10.306], [-4.12, 4.686, -9.493], [-5.84, 3.331, -8.5], [-0.099, 0.01, -8.441], [-1.802, 3.29, -8.38], [-7.671, 0.016, -8.327], [-3.833, 0.097, -8.297], [-3.72, 6.6, -8.173], [-5.697, -3.341, -8.156], [-7.73, 4.398, -7.511], [-3.754, -2.195, -7.488], [-5.768, 1.155, -7.49], [-7.652, -2.183, -7.468], [-1.911, 1.121, -7.433], [-1.852, 7.8, -7.444], [-3.688, 4.367, -7.376], [-7.693, -2.221, -5.104], [-1.923, 7.773, -5.104], [-5.77, 1.11, -5.104], [-7.693, 4.442, -5.104], [-1.923, 1.11, -5.104], [-3.846, 4.442, -5.104], [-3.846, -2.221, -5.104], [-5.77, -1.11, -4.318], [-7.693, 2.221, -4.318], [-3.846, 2.221, -4.318], [-5.77, 5.552, -4.318], [-7.693, -4.442, -4.318], [-1.923, 5.552, -4.318], [-1.923, -1.11, -4.318], [-5.77, -1.11, -1.963], [-7.693, 2.221, -1.963], [-3.846, 2.221, -1.963], [-5.77, 5.552, -1.963], [-7.693, -4.442, -1.963], [-1.923, 5.552, -1.963], [-1.923, -1.11, -1.963], [-3.846, 0.0, -1.178], [-5.77, 3.331, -1.178], [-1.923, 3.331, -1.178], [-3.846, 6.662, -1.178], [-5.77, -3.331, -1.178], [-7.693, 0.0, -1.178], [-1.923, 9.993, -1.178], [-3.846, 0.0, 1.178], [-5.77, 3.331, 1.178], [-1.923, 3.331, 1.178], [-3.846, 6.662, 1.178], [-5.77, -3.331, 1.178], [-7.693, 0.0, 1.178], [-1.923, 9.993, 1.178], [-1.923, 1.11, 1.963], [-3.846, 4.442, 1.963], [-7.693, -2.221, 1.963], [-1.923, 7.773, 1.963], [-3.846, -2.221, 1.963], [-5.77, 1.11, 1.963], [-7.693, 4.442, 1.963], [-1.923, 1.11, 4.318], [-3.846, 4.442, 4.318], [-7.693, -2.221, 4.318], [-1.923, 7.773, 4.318], [-3.846, -2.221, 4.318], [-5.77, 1.11, 4.318], [-7.693, 4.442, 4.318], [-7.693, -4.442, 5.104], [-1.923, 5.552, 5.104], [-5.77, -1.11, 5.104], [-7.693, 2.221, 5.104], [-1.923, -1.11, 5.104], [-3.846, 2.221, 5.104], [-5.77, 5.552, 5.104], [-7.703, -4.455, 7.402], [-3.824, 2.187, 7.437], [-7.718, 2.281, 7.434], [-5.78, -1.103, 7.444], [-1.908, 5.511, 7.5], [-5.791, 5.536, 7.49], [-1.918, -1.087, 7.53], [-7.645, 0.104, 8.223], [-5.728, 3.232, 8.254], [-3.897, -0.008, 8.294], [-5.877, -3.293, 8.298], [-3.844, 6.659, 8.31], [-7.668, -6.609, 8.327], [-1.911, 3.177, 8.36], [-1.391, 5.321, 10.383], [-6.186, 5.28, 10.406], [-4.617, 0.285, 10.547], [-7.188, 0.718, 10.573], [-6.819, -3.3, 10.568], [-7.325, -5.84, 10.574], [-5.52, 2.547, 10.602], [-3.882, 7.15, 10.654], [-1.557, 2.366, 10.68], [-3.701, 4.03, 11.18], [-1.879, 8.173, 11.278], [-4.096, -1.974, 11.294], [-6.274, -1.129, 11.402], [-7.535, 2.778, 11.488], [-3.638, 1.832, 11.791], [-3.389, 5.824, 12.477], [-5.634, -3.235, 12.581], [-1.987, -1.618, 12.609], [-2.023, 3.517, 12.654], [-9.615, 3.254, 12.717], [-2.086, 0.712, 12.869], [-7.67, -2.066, 12.943], [-7.743, 4.51, 12.924], [-5.337, 6.63, 13.13], [-5.061, 3.627, 13.738], [-8.712, 0.642, 13.864], [-4.496, -0.688, 13.862], [-7.926, -4.416, 14.494], [-3.092, 1.751, 14.692], [-7.95, 3.374, 14.87], [-4.058, 6.715, 14.892], [-6.979, -1.565, 14.971], [-2.243, 4.602, 15.341], [-1.304, -0.648, 15.384], [-4.956, -3.81, 15.521], [-6.076, 1.257, 15.788], [-1.718, 2.01, 16.819], [-5.501, -1.316, 16.874], [-2.614, 6.997, 16.821], [-6.483, 3.71, 16.805], [-4.061, 2.889, 16.731], [-7.972, -0.479, 16.828], [-3.149, -2.148, 16.853], [-6.989, -5.516, 16.88], [-3.618, 0.341, 16.718], [-7.442, -2.985, 16.905], [-4.553, 5.323, 16.852], [-8.488, 1.992, 16.823], [-4.015, -0.954, 18.754], [-7.966, -4.404, 18.755], [-5.065, 3.917, 18.746], [-8.895, 0.574, 18.779], [-5.062, -3.79, 18.791], [-1.17, -0.483, 18.74], [-6.02, 1.164, 18.923], [-2.183, 4.476, 18.715], [-3.209, 1.697, 18.736], [-6.999, -1.529, 18.788], [-4.073, 6.744, 18.762], [-7.87, 3.369, 18.764], [-5.523, -1.321, 20.693], [-1.708, 2.003, 20.667], [-6.494, 3.669, 20.71], [-2.65, 7.014, 20.701], [-3.127, -2.151, 20.692], [-6.966, -5.508, 20.671], [-4.088, 2.838, 20.693], [-7.923, -0.482, 20.728], [-3.614, 0.361, 20.728], [-7.442, -2.991, 20.664], [-4.573, 5.344, 20.673], [-8.41, 2.012, 20.7], [-5.044, -3.842, 22.057], [-1.198, -0.495, 22.055], [-6.021, 1.2, 22.154], [-2.172, 4.516, 22.028], [-4.103, -1.042, 22.701], [-7.939, -4.401, 22.649], [-5.048, 3.941, 22.682], [-8.883, 0.645, 22.695], [-3.13, 1.732, 23.324], [-6.973, -1.604, 23.288], [-4.087, 6.729, 23.367], [-7.946, 3.386, 23.426], [-2.682, -0.787, 24.709], [-6.485, -4.104, 24.64], [-3.594, 4.239, 24.649], [-7.461, 0.893, 24.784], [-5.058, 0.053, 24.74], [-1.193, 3.402, 24.606], [-6.011, 5.071, 24.662], [-2.182, 8.373, 24.68], [-4.592, -2.438, 24.678], [-0.762, 0.859, 24.66], [-5.521, 2.571, 24.74], [-1.652, 5.9, 24.639]]}}, {"contact_face": "(01-12)", "contact_strains_percent": [3.3, 3.2], "area_angstrom2": 89.7, "formula": "Ni62Si104Y22", "electron_barrier_eV": 0.52, "hole_barrier_eV": 0.6, "interface_energy_J_per_m2": -0.54, "rough_electron_barriers_at_the_semiconductors_upper_and_lower_faces_from_the_field_in_its_middle_eV": [0.59, 0.45], "depth_of_the_deepest_atom_whose_bonding_differs_from_the_bulks_angstrom": 3.9, "k_mesh": [4, 4, 1], "largest_force_eV_per_angstrom": 0.051, "relaxation_settled": true, "thickest_mixed_layer_angstrom": 2.4, "contact_atoms": 84, "contact_atoms_over_3.6_angstrom_from_the_semiconductors": 40, "structure_from_the_learned_potential": {"lattice_angstrom": [[-1.923, 9.993, 0.0], [-7.693, -6.662, 0.0], [1.645, -3.124, 36.124]], "species": ["Ni", "Ni", "Ni", "Ni", "Y", "Ni", "Ni", "Y", "Ni", "Ni", "Y", "Y", "Ni", "Ni", "Ni", "Ni", "Si", "Ni", "Si", "Si", "Y", "Ni", "Y", "Si", "Si", "Si", "Si", "Ni", "Si", "Ni", "Ni", "Y", "Ni", "Si", "Si", "Si", "Si", "Si", "Si", "Si", "Si", "Si", "Si", "Si", "Si", "Si", "Si", "Si", "Si", "Si", "Si", "Si", "Si", "Si", "Si", "Si", "Si", "Si", "Si", "Si", "Si", "Si", "Si", "Si", "Si", "Si", "Si", "Si", "Si", "Si", "Si", "Si", "Si", "Si", "Si", "Si", "Si", "Si", "Si", "Si", "Si", "Si", "Si", "Si", "Si", "Si", "Si", "Si", "Si", "Si", "Si", "Si", "Si", "Si", "Si", "Si", "Si", "Si", "Si", "Si", "Si", "Si", "Si", "Si", "Si", "Si", "Si", "Si", "Si", "Si", "Si", "Si", "Si", "Si", "Si", "Si", "Si", "Ni", "Si", "Si", "Si", "Ni", "Si", "Si", "Si", "Ni", "Y", "Si", "Si", "Y", "Ni", "Si", "Y", "Si", "Ni", "Ni", "Ni", "Ni", "Si", "Si", "Ni", "Ni", "Ni", "Ni", "Ni", "Y", "Y", "Ni", "Ni", "Ni", "Ni", "Ni", "Y", "Y", "Ni", "Ni", "Y", "Y", "Ni", "Ni", "Ni", "Ni", "Ni", "Ni", "Ni", "Ni", "Ni", "Ni", "Ni", "Ni", "Y", "Y", "Ni", "Ni", "Y", "Y", "Ni", "Ni", "Ni", "Ni", "Y", "Y", "Ni", "Ni", "Ni", "Ni", "Ni", "Ni"], "cartesian_positions_angstrom": [[-5.485, -2.713, -14.315], [-3.659, -0.763, -14.272], [-4.516, 4.287, -14.225], [-4.058, 1.78, -14.244], [-1.079, 1.058, -14.237], [-5.015, 6.712, -14.15], [-6.422, 2.36, -14.133], [-1.94, 6.074, -13.91], [-7.909, -2.929, -13.825], [-8.793, 2.175, -13.418], [-6.327, -0.32, -13.379], [-7.235, 4.724, -13.152], [-2.596, 3.371, -12.885], [-3.81, 8.356, -12.712], [-4.294, -2.1, -12.304], [-4.966, 3.03, -12.2], [-6.463, -2.882, -12.055], [-8.185, -4.4, -11.859], [-6.894, 1.937, -11.836], [-0.485, -0.149, -11.778], [-3.386, 0.756, -11.686], [-8.484, -1.789, -11.649], [-3.947, 5.56, -11.401], [-8.565, 0.308, -10.716], [-2.078, 3.25, -10.644], [-6.24, 3.904, -10.425], [-3.105, -1.939, -10.461], [-4.807, -3.676, -10.425], [-6.622, -4.902, -10.334], [-8.394, 2.791, -10.384], [-2.821, 8.209, -10.108], [-5.942, -1.062, -9.897], [-1.025, 1.069, -9.795], [-3.905, 6.773, -8.421], [-3.766, -0.011, -8.429], [-1.955, 3.339, -8.292], [-5.748, -3.484, -8.293], [-7.845, 0.043, -8.249], [-9.49, 3.234, -8.279], [-5.753, 3.354, -8.208], [-3.842, 4.521, -7.508], [-5.778, 1.088, -7.522], [-1.906, 1.104, -7.516], [-3.895, -2.211, -7.463], [-7.688, -2.258, -7.508], [-2.036, 7.758, -7.424], [-7.663, 4.369, -7.36], [-7.693, -2.221, -5.104], [-1.923, 7.773, -5.104], [-5.77, 1.11, -5.104], [-7.693, 4.442, -5.104], [-1.923, 1.11, -5.104], [-3.846, 4.442, -5.104], [-3.846, -2.221, -5.104], [-5.77, -1.11, -4.318], [-7.693, 2.221, -4.318], [-3.846, 2.221, -4.318], [-5.77, 5.552, -4.318], [-7.693, -4.442, -4.318], [-1.923, 5.552, -4.318], [-1.923, -1.11, -4.318], [-5.77, -1.11, -1.963], [-7.693, 2.221, -1.963], [-3.846, 2.221, -1.963], [-5.77, 5.552, -1.963], [-7.693, -4.442, -1.963], [-1.923, 5.552, -1.963], [-1.923, -1.11, -1.963], [-3.846, 0.0, -1.178], [-5.77, 3.331, -1.178], [-1.923, 3.331, -1.178], [-3.846, 6.662, -1.178], [-5.77, -3.331, -1.178], [-7.693, 0.0, -1.178], [-1.923, 9.993, -1.178], [-3.846, 0.0, 1.178], [-5.77, 3.331, 1.178], [-1.923, 3.331, 1.178], [-3.846, 6.662, 1.178], [-5.77, -3.331, 1.178], [-7.693, 0.0, 1.178], [-1.923, 9.993, 1.178], [-1.923, 1.11, 1.963], [-3.846, 4.442, 1.963], [-7.693, -2.221, 1.963], [-1.923, 7.773, 1.963], [-3.846, -2.221, 1.963], [-5.77, 1.11, 1.963], [-7.693, 4.442, 1.963], [-1.923, 1.11, 4.318], [-3.846, 4.442, 4.318], [-7.693, -2.221, 4.318], [-1.923, 7.773, 4.318], [-3.846, -2.221, 4.318], [-5.77, 1.11, 4.318], [-7.693, 4.442, 4.318], [-7.693, -4.442, 5.104], [-1.923, 5.552, 5.104], [-5.77, -1.11, 5.104], [-7.693, 2.221, 5.104], [-1.923, -1.11, 5.104], [-3.846, 2.221, 5.104], [-5.77, 5.552, 5.104], [-5.781, 5.596, 7.431], [-1.915, -1.148, 7.486], [-5.769, -1.108, 7.457], [-7.706, 2.256, 7.473], [-3.852, 2.185, 7.418], [-7.774, -4.504, 7.463], [-1.95, 5.493, 7.564], [-5.723, 3.39, 8.185], [-7.672, 0.033, 8.257], [-3.837, -0.022, 8.281], [-5.853, -3.352, 8.117], [-3.881, 6.617, 8.395], [-1.938, 9.937, 8.411], [-1.996, 3.203, 8.452], [-4.348, 5.925, 10.564], [-6.255, -3.018, 10.355], [-7.302, 1.181, 10.334], [-4.319, 3.744, 10.081], [-2.477, 2.386, 10.608], [-3.294, 0.126, 10.598], [-3.789, 8.114, 10.587], [-0.524, 1.24, 10.666], [-1.654, 9.08, 10.624], [-1.622, 5.307, 10.914], [-5.159, 1.804, 11.299], [-4.191, -2.886, 11.358], [-7.114, 4.218, 11.604], [-7.548, -3.699, 11.925], [-0.953, -0.308, 12.536], [-6.103, -0.81, 12.328], [-8.323, 1.311, 12.413], [-3.164, -1.318, 12.581], [-4.167, 3.583, 12.364], [-2.853, 7.351, 12.509], [-3.52, 1.102, 12.7], [-1.941, 2.908, 12.858], [-4.581, 5.802, 12.85], [-0.141, 1.612, 13.945], [-2.765, 4.952, 13.933], [-9.029, 2.584, 14.108], [-8.116, -2.46, 13.979], [-8.593, -0.128, 14.014], [-5.215, -3.293, 14.18], [-6.012, 1.97, 14.205], [-2.039, 0.055, 14.365], [-5.255, 4.625, 14.624], [-4.335, -0.409, 14.637], [-7.656, 4.14, 15.308], [-6.67, -0.918, 15.288], [-3.808, 7.435, 15.311], [-2.958, 2.46, 15.525], [-0.435, 0.308, 16.08], [-1.444, 5.264, 15.999], [-7.422, -3.641, 16.407], [-8.29, 1.311, 16.419], [-3.813, 4.898, 16.568], [-2.847, -0.212, 16.651], [-6.161, 5.708, 16.614], [-5.195, 0.679, 16.623], [-5.664, 3.212, 16.642], [-4.734, -1.806, 16.585], [-2.913, 8.868, 17.932], [-2.003, 3.904, 17.954], [-2.464, 6.387, 17.927], [-1.537, 1.419, 17.943], [-4.823, 7.297, 17.923], [-3.892, 2.254, 18.062], [-7.024, -1.006, 18.149], [-7.959, 4.023, 18.106], [-6.208, 1.724, 18.55], [-5.266, -3.191, 18.531], [-3.861, -0.294, 19.278], [-4.782, 4.719, 19.219], [-8.638, 1.266, 19.187], [-7.701, -3.669, 19.267], [-3.37, 7.501, 19.898], [-2.403, 2.551, 19.96], [-0.67, 0.332, 20.305], [-1.607, 5.208, 20.414], [-4.745, 2.142, 20.474], [-3.772, -2.822, 20.368], [-7.152, 2.812, 20.446], [-6.217, -2.139, 20.596], [-6.614, 0.344, 20.568], [-5.702, -4.618, 20.46]]}, "structure_relaxed_in_r2scan": {"lattice_angstrom": [[-1.923, 9.993, 0.0], [-7.693, -6.662, 0.0], [1.638, -3.104, 36.072]], "species": ["Ni", "Ni", "Ni", "Ni", "Y", "Ni", "Ni", "Y", "Ni", "Ni", "Y", "Y", "Ni", "Ni", "Ni", "Ni", "Si", "Ni", "Si", "Si", "Y", "Ni", "Y", "Si", "Si", "Si", "Si", "Ni", "Si", "Ni", "Ni", "Y", "Ni", "Si", "Si", "Si", "Si", "Si", "Si", "Si", "Si", "Si", "Si", "Si", "Si", "Si", "Si", "Si", "Si", "Si", "Si", "Si", "Si", "Si", "Si", "Si", "Si", "Si", "Si", "Si", "Si", "Si", "Si", "Si", "Si", "Si", "Si", "Si", "Si", "Si", "Si", "Si", "Si", "Si", "Si", "Si", "Si", "Si", "Si", "Si", "Si", "Si", "Si", "Si", "Si", "Si", "Si", "Si", "Si", "Si", "Si", "Si", "Si", "Si", "Si", "Si", "Si", "Si", "Si", "Si", "Si", "Si", "Si", "Si", "Si", "Si", "Si", "Si", "Si", "Si", "Si", "Si", "Si", "Si", "Si", "Si", "Si", "Ni", "Si", "Si", "Si", "Ni", "Si", "Si", "Si", "Ni", "Y", "Si", "Si", "Y", "Ni", "Si", "Y", "Si", "Ni", "Ni", "Ni", "Ni", "Si", "Si", "Ni", "Ni", "Ni", "Ni", "Ni", "Y", "Y", "Ni", "Ni", "Ni", "Ni", "Ni", "Y", "Y", "Ni", "Ni", "Y", "Y", "Ni", "Ni", "Ni", "Ni", "Ni", "Ni", "Ni", "Ni", "Ni", "Ni", "Ni", "Ni", "Y", "Y", "Ni", "Ni", "Y", "Y", "Ni", "Ni", "Ni", "Ni", "Y", "Y", "Ni", "Ni", "Ni", "Ni", "Ni", "Ni"], "cartesian_positions_angstrom": [[-5.5, -2.795, -14.232], [-3.673, -0.789, -14.235], [-4.528, 4.264, -14.22], [-4.043, 1.754, -14.244], [-1.092, 1.034, -14.192], [-5.017, 6.67, -14.125], [-6.398, 2.312, -14.052], [-1.918, 6.03, -13.889], [-7.908, -2.97, -13.792], [-8.799, 2.134, -13.28], [-6.328, -0.375, -13.362], [-7.268, 4.622, -13.073], [-2.574, 3.358, -12.97], [-3.814, 8.404, -12.671], [-4.291, -2.16, -12.288], [-4.84, 3.08, -12.121], [-6.479, -2.936, -12.019], [-8.276, -4.387, -11.805], [-6.673, 1.846, -11.728], [-0.522, -0.084, -11.665], [-3.441, 0.732, -11.659], [-8.495, -1.799, -11.61], [-4.015, 5.626, -11.444], [-8.598, 0.285, -10.675], [-2.262, 3.315, -10.696], [-6.239, 3.889, -10.401], [-3.184, -1.925, -10.411], [-4.884, -3.723, -10.419], [-6.72, -5.002, -10.299], [-8.341, 2.685, -10.503], [-2.873, 8.159, -10.15], [-5.993, -1.049, -9.896], [-1.245, 1.441, -9.612], [-3.895, 6.757, -8.431], [-3.796, -0.041, -8.4], [-1.948, 3.326, -8.312], [-5.745, -3.487, -8.268], [-7.88, 0.038, -8.22], [-9.512, 3.262, -8.447], [-5.783, 3.344, -8.187], [-3.842, 4.491, -7.519], [-5.795, 1.076, -7.52], [-1.938, 1.05, -7.482], [-3.886, -2.254, -7.449], [-7.701, -2.262, -7.498], [-2.054, 7.81, -7.439], [-7.718, 4.353, -7.366], [-7.693, -2.221, -5.104], [-1.923, 7.773, -5.104], [-5.77, 1.11, -5.104], [-7.693, 4.442, -5.104], [-1.923, 1.11, -5.104], [-3.846, 4.442, -5.104], [-3.846, -2.221, -5.104], [-5.77, -1.11, -4.318], [-7.693, 2.221, -4.318], [-3.846, 2.221, -4.318], [-5.77, 5.552, -4.318], [-7.693, -4.442, -4.318], [-1.923, 5.552, -4.318], [-1.923, -1.11, -4.318], [-5.77, -1.11, -1.963], [-7.693, 2.221, -1.963], [-3.846, 2.221, -1.963], [-5.77, 5.552, -1.963], [-7.693, -4.442, -1.963], [-1.923, 5.552, -1.963], [-1.923, -1.11, -1.963], [-3.846, 0.0, -1.178], [-5.77, 3.331, -1.178], [-1.923, 3.331, -1.178], [-3.846, 6.662, -1.178], [-5.77, -3.331, -1.178], [-7.693, 0.0, -1.178], [-1.923, 9.993, -1.178], [-3.846, 0.0, 1.178], [-5.77, 3.331, 1.178], [-1.923, 3.331, 1.178], [-3.846, 6.662, 1.178], [-5.77, -3.331, 1.178], [-7.693, 0.0, 1.178], [-1.923, 9.993, 1.178], [-1.923, 1.11, 1.963], [-3.846, 4.442, 1.963], [-7.693, -2.221, 1.963], [-1.923, 7.773, 1.963], [-3.846, -2.221, 1.963], [-5.77, 1.11, 1.963], [-7.693, 4.442, 1.963], [-1.923, 1.11, 4.318], [-3.846, 4.442, 4.318], [-7.693, -2.221, 4.318], [-1.923, 7.773, 4.318], [-3.846, -2.221, 4.318], [-5.77, 1.11, 4.318], [-7.693, 4.442, 4.318], [-7.693, -4.442, 5.104], [-1.923, 5.552, 5.104], [-5.77, -1.11, 5.104], [-7.693, 2.221, 5.104], [-1.923, -1.11, 5.104], [-3.846, 2.221, 5.104], [-5.77, 5.552, 5.104], [-5.775, 5.588, 7.431], [-1.915, -1.138, 7.48], [-5.765, -1.106, 7.46], [-7.7, 2.262, 7.477], [-3.842, 2.18, 7.41], [-7.771, -4.496, 7.464], [-1.964, 5.5, 7.561], [-5.706, 3.377, 8.184], [-7.675, 0.027, 8.243], [-3.832, -0.026, 8.3], [-5.843, -3.353, 8.122], [-3.888, 6.634, 8.395], [-1.938, 9.952, 8.398], [-1.994, 3.207, 8.441], [-4.361, 5.93, 10.56], [-6.244, -2.983, 10.362], [-7.31, 1.156, 10.326], [-4.332, 3.747, 10.099], [-2.481, 2.413, 10.62], [-3.18, 0.14, 10.614], [-3.74, 8.09, 10.621], [-0.56, 1.196, 10.622], [-1.62, 9.07, 10.608], [-1.648, 5.286, 10.901], [-5.196, 1.833, 11.277], [-4.176, -2.889, 11.378], [-7.285, 4.229, 11.829], [-7.608, -3.711, 11.856], [-0.927, -0.36, 12.546], [-6.088, -0.8, 12.316], [-8.317, 1.26, 12.398], [-3.116, -1.321, 12.595], [-4.175, 3.57, 12.383], [-2.837, 7.296, 12.582], [-3.613, 1.09, 12.67], [-1.954, 2.838, 12.899], [-4.576, 5.797, 12.868], [-0.07, 1.606, 13.906], [-2.743, 4.916, 13.934], [-9.018, 2.536, 14.103], [-8.11, -2.49, 13.961], [-8.57, -0.161, 14.022], [-5.178, -3.253, 14.216], [-6.03, 1.937, 14.219], [-2.035, 0.222, 14.331], [-5.251, 4.613, 14.634], [-4.322, -0.392, 14.652], [-7.642, 4.113, 15.273], [-6.645, -0.94, 15.288], [-3.793, 7.47, 15.313], [-3.018, 2.493, 15.573], [-0.42, 0.268, 16.05], [-1.44, 5.244, 15.994], [-7.437, -3.666, 16.384], [-8.278, 1.27, 16.44], [-3.81, 4.926, 16.574], [-2.831, -0.22, 16.614], [-6.162, 5.69, 16.616], [-5.196, 0.656, 16.642], [-5.66, 3.198, 16.655], [-4.716, -1.808, 16.597], [-2.905, 8.848, 17.906], [-1.995, 3.894, 17.959], [-2.453, 6.372, 17.928], [-1.538, 1.414, 17.905], [-4.809, 7.274, 17.919], [-3.904, 2.234, 18.098], [-7.032, -1.049, 18.17], [-7.942, 4.007, 18.09], [-6.219, 1.692, 18.557], [-5.27, -3.205, 18.52], [-3.875, -0.308, 19.265], [-4.791, 4.71, 19.224], [-8.637, 1.24, 19.191], [-7.703, -3.688, 19.259], [-3.369, 7.484, 19.889], [-2.403, 2.535, 19.946], [-0.684, 0.318, 20.25], [-1.626, 5.192, 20.429], [-4.768, 2.14, 20.481], [-3.784, -2.812, 20.351], [-7.154, 2.776, 20.441], [-6.219, -2.162, 20.614], [-6.63, 0.307, 20.594], [-5.705, -4.646, 20.441]]}}, {"contact_face": "(01-12)", "contact_strains_percent": [3.3, 3.2], "area_angstrom2": 89.7, "formula": "Ni67Si100Y23", "electron_barrier_eV": 0.52, "hole_barrier_eV": 0.6, "interface_energy_J_per_m2": -0.42, "rough_electron_barriers_at_the_semiconductors_upper_and_lower_faces_from_the_field_in_its_middle_eV": [0.43, 0.61], "depth_of_the_deepest_atom_whose_bonding_differs_from_the_bulks_angstrom": 4.0, "k_mesh": [4, 4, 1], "largest_force_eV_per_angstrom": 0.044, "relaxation_settled": true, "thickest_mixed_layer_angstrom": 3.3, "contact_atoms": 90, "contact_atoms_over_3.6_angstrom_from_the_semiconductors": 49, "structure_from_the_learned_potential": {"lattice_angstrom": [[-1.923, 9.993, 0.0], [-7.693, -6.662, 0.0], [-3.085, -1.697, 36.18]], "species": ["Ni", "Ni", "Ni", "Ni", "Ni", "Ni", "Y", "Y", "Ni", "Ni", "Y", "Y", "Si", "Ni", "Ni", "Ni", "Si", "Ni", "Y", "Ni", "Si", "Y", "Ni", "Si", "Si", "Ni", "Ni", "Si", "Si", "Ni", "Si", "Si", "Ni", "Si", "Si", "Si", "Si", "Si", "Si", "Si", "Si", "Si", "Si", "Si", "Si", "Si", "Si", "Si", "Si", "Si", "Si", "Si", "Si", "Si", "Si", "Si", "Si", "Si", "Si", "Si", "Si", "Si", "Si", "Si", "Si", "Si", "Si", "Si", "Si", "Si", "Si", "Si", "Si", "Si", "Si", "Si", "Si", "Si", "Si", "Si", "Si", "Si", "Si", "Si", "Si", "Si", "Si", "Si", "Si", "Si", "Si", "Si", "Si", "Si", "Si", "Si", "Si", "Si", "Si", "Si", "Si", "Si", "Si", "Si", "Si", "Si", "Si", "Si", "Si", "Si", "Si", "Si", "Si", "Si", "Si", "Si", "Si", "Ni", "Ni", "Ni", "Y", "Ni", "Si", "Si", "Si", "Si", "Ni", "Si", "Si", "Si", "Y", "Y", "Ni", "Ni", "Ni", "Y", "Ni", "Ni", "Y", "Ni", "Ni", "Ni", "Ni", "Ni", "Ni", "Ni", "Ni", "Ni", "Y", "Y", "Ni", "Ni", "Y", "Y", "Ni", "Ni", "Ni", "Ni", "Y", "Y", "Ni", "Ni", "Ni", "Ni", "Ni", "Ni", "Ni", "Ni", "Ni", "Ni", "Ni", "Ni", "Y", "Y", "Ni", "Ni", "Y", "Y", "Ni", "Ni", "Ni", "Ni", "Y", "Y", "Ni", "Ni", "Ni", "Ni", "Ni", "Ni"], "cartesian_positions_angstrom": [[-3.424, 2.939, -14.261], [-7.263, -0.356, -14.289], [-6.805, -2.913, -14.228], [-1.062, 2.133, -14.199], [-4.8, -1.204, -14.184], [-2.948, 0.443, -14.144], [-7.845, 4.089, -14.149], [-3.936, 7.422, -13.924], [-8.858, 1.536, -13.805], [-5.118, 4.771, -13.631], [-1.846, 4.831, -13.177], [-5.44, 1.616, -13.127], [-4.841, -3.179, -12.958], [-0.888, -0.001, -12.796], [-6.399, -1.402, -12.286], [-2.524, 1.887, -12.135], [-7.891, 0.416, -12.164], [-7.95, 2.702, -11.662], [-7.485, -4.167, -11.659], [-2.335, 7.69, -11.645], [-6.368, 4.654, -11.668], [-3.383, -1.021, -11.283], [-4.256, 3.819, -11.389], [-3.362, 5.933, -10.703], [-2.23, 9.735, -10.635], [-5.147, -3.387, -10.645], [-8.518, -1.05, -10.566], [-4.064, 1.57, -10.495], [-2.203, 3.656, -10.483], [-6.388, 0.507, -10.49], [-6.117, 2.754, -10.27], [-6.408, -1.666, -10.096], [-7.832, 4.336, -9.691], [-3.814, -2.188, -7.599], [-3.845, 0.174, -8.369], [-3.816, 6.607, -8.397], [-7.678, -0.025, -8.458], [-5.722, -3.38, -8.4], [-1.977, 9.971, -8.292], [-1.926, 3.356, -8.182], [-5.833, 3.332, -8.045], [-1.909, 7.729, -7.523], [-5.823, 1.071, -7.438], [-7.645, -2.209, -7.481], [-1.921, 1.133, -7.44], [-3.864, 4.466, -7.429], [-7.765, 4.449, -7.402], [-7.693, -2.221, -5.104], [-1.923, 7.773, -5.104], [-5.77, 1.11, -5.104], [-7.693, 4.442, -5.104], [-1.923, 1.11, -5.104], [-3.846, 4.442, -5.104], [-3.846, -2.221, -5.104], [-5.77, -1.11, -4.318], [-7.693, 2.221, -4.318], [-3.846, 2.221, -4.318], [-5.77, 5.552, -4.318], [-7.693, -4.442, -4.318], [-1.923, 5.552, -4.318], [-1.923, -1.11, -4.318], [-5.77, -1.11, -1.963], [-7.693, 2.221, -1.963], [-3.846, 2.221, -1.963], [-5.77, 5.552, -1.963], [-7.693, -4.442, -1.963], [-1.923, 5.552, -1.963], [-1.923, -1.11, -1.963], [-3.846, 0.0, -1.178], [-5.77, 3.331, -1.178], [-1.923, 3.331, -1.178], [-3.846, 6.662, -1.178], [-5.77, -3.331, -1.178], [-7.693, 0.0, -1.178], [-1.923, 9.993, -1.178], [-3.846, 0.0, 1.178], [-5.77, 3.331, 1.178], [-1.923, 3.331, 1.178], [-3.846, 6.662, 1.178], [-5.77, -3.331, 1.178], [-7.693, 0.0, 1.178], [-1.923, 9.993, 1.178], [-1.923, 1.11, 1.963], [-3.846, 4.442, 1.963], [-7.693, -2.221, 1.963], [-1.923, 7.773, 1.963], [-3.846, -2.221, 1.963], [-5.77, 1.11, 1.963], [-7.693, 4.442, 1.963], [-1.923, 1.11, 4.318], [-3.846, 4.442, 4.318], [-7.693, -2.221, 4.318], [-1.923, 7.773, 4.318], [-3.846, -2.221, 4.318], [-5.77, 1.11, 4.318], [-7.693, 4.442, 4.318], [-7.693, -4.442, 5.104], [-1.923, 5.552, 5.104], [-5.77, -1.11, 5.104], [-7.693, 2.221, 5.104], [-1.923, -1.11, 5.104], [-3.846, 2.221, 5.104], [-5.77, 5.552, 5.104], [-2.005, 5.49, 7.369], [-1.961, -1.136, 7.434], [-5.802, 5.513, 7.45], [-7.704, -4.576, 7.494], [-5.843, -1.072, 7.486], [-7.651, 2.152, 7.467], [-3.856, 2.13, 7.606], [-5.752, -3.311, 8.127], [-3.871, 6.641, 8.145], [-1.913, 9.836, 8.259], [-1.907, 3.36, 8.313], [-7.939, -0.084, 8.391], [-3.831, -0.122, 8.414], [-5.743, 3.414, 8.424], [-7.574, -3.338, 9.474], [-3.676, 3.205, 9.817], [-5.138, 5.447, 9.931], [-5.961, 0.924, 10.023], [-7.011, 3.652, 10.334], [-3.142, 6.961, 10.311], [-8.942, 2.195, 10.327], [-5.468, -4.0, 10.484], [-1.758, 4.203, 10.697], [-8.631, -0.156, 10.78], [-3.239, 1.256, 10.994], [-6.997, -1.856, 11.072], [-5.03, 3.259, 11.601], [-3.799, -1.684, 11.493], [-7.894, -5.184, 11.618], [-2.697, 8.421, 12.04], [-6.361, 5.03, 12.284], [-2.75, 2.91, 12.514], [-3.649, 5.621, 12.631], [-6.001, -3.121, 12.664], [-4.741, 1.161, 12.732], [-7.541, 2.37, 12.746], [-6.495, -0.495, 12.723], [-2.339, 0.236, 12.783], [-8.476, -2.26, 12.775], [-0.28, -0.138, 14.051], [-2.185, -1.845, 14.043], [-4.527, -0.952, 14.083], [-6.055, -5.124, 14.112], [-4.065, -3.446, 14.121], [-0.751, 2.364, 14.129], [-5.081, 3.487, 14.476], [-8.918, 0.093, 14.272], [-2.297, 4.141, 14.727], [-6.125, 0.816, 14.751], [-2.953, 1.053, 15.393], [-6.767, -2.285, 15.344], [-3.894, 6.027, 15.426], [-7.773, 2.687, 15.453], [-3.6, -2.073, 16.052], [-7.476, -5.429, 16.048], [-2.747, 8.563, 16.454], [-6.625, 5.277, 16.523], [-1.31, 3.058, 16.659], [-5.171, -0.284, 16.684], [-1.773, 5.5, 16.694], [-5.656, 2.142, 16.766], [-3.67, 3.855, 16.768], [-7.549, 0.5, 16.695], [-6.998, -3.985, 17.976], [-3.148, -0.666, 17.986], [-5.095, -2.338, 17.982], [-1.258, 0.989, 17.976], [-7.439, -1.548, 18.015], [-3.619, 1.778, 18.036], [-7.965, 2.923, 18.212], [-4.12, 6.277, 18.221], [-5.199, 3.611, 18.645], [-1.314, 6.932, 18.607], [-5.846, 0.477, 19.314], [-1.974, 3.8, 19.275], [-6.813, 5.484, 19.337], [-2.955, 8.813, 19.267], [-6.483, -2.65, 20.001], [-2.66, 0.673, 19.982], [-3.791, -1.966, 20.396], [-7.541, -5.288, 20.347], [-4.167, 2.493, 20.515], [-8.056, -0.89, 20.525], [-4.717, 4.971, 20.596], [-8.526, 1.624, 20.589], [-6.625, 3.332, 20.652], [-2.719, 6.643, 20.543]]}, "structure_relaxed_in_r2scan": {"lattice_angstrom": [[-1.923, 9.993, 0.0], [-7.693, -6.662, 0.0], [-3.101, -1.686, 36.174]], "species": ["Ni", "Ni", "Ni", "Ni", "Ni", "Ni", "Y", "Y", "Ni", "Ni", "Y", "Y", "Si", "Ni", "Ni", "Ni", "Si", "Ni", "Y", "Ni", "Si", "Y", "Ni", "Si", "Si", "Ni", "Ni", "Si", "Si", "Ni", "Si", "Si", "Ni", "Si", "Si", "Si", "Si", "Si", "Si", "Si", "Si", "Si", "Si", "Si", "Si", "Si", "Si", "Si", "Si", "Si", "Si", "Si", "Si", "Si", "Si", "Si", "Si", "Si", "Si", "Si", "Si", "Si", "Si", "Si", "Si", "Si", "Si", "Si", "Si", "Si", "Si", "Si", "Si", "Si", "Si", "Si", "Si", "Si", "Si", "Si", "Si", "Si", "Si", "Si", "Si", "Si", "Si", "Si", "Si", "Si", "Si", "Si", "Si", "Si", "Si", "Si", "Si", "Si", "Si", "Si", "Si", "Si", "Si", "Si", "Si", "Si", "Si", "Si", "Si", "Si", "Si", "Si", "Si", "Si", "Si", "Si", "Si", "Ni", "Ni", "Ni", "Y", "Ni", "Si", "Si", "Si", "Si", "Ni", "Si", "Si", "Si", "Y", "Y", "Ni", "Ni", "Ni", "Y", "Ni", "Ni", "Y", "Ni", "Ni", "Ni", "Ni", "Ni", "Ni", "Ni", "Ni", "Ni", "Y", "Y", "Ni", "Ni", "Y", "Y", "Ni", "Ni", "Ni", "Ni", "Y", "Y", "Ni", "Ni", "Ni", "Ni", "Ni", "Ni", "Ni", "Ni", "Ni", "Ni", "Ni", "Ni", "Y", "Y", "Ni", "Ni", "Y", "Y", "Ni", "Ni", "Ni", "Ni", "Y", "Y", "Ni", "Ni", "Ni", "Ni", "Ni", "Ni"], "cartesian_positions_angstrom": [[-3.42, 2.915, -14.289], [-7.247, -0.357, -14.263], [-6.804, -2.941, -14.239], [-1.053, 2.122, -14.218], [-4.781, -1.214, -14.184], [-2.945, 0.422, -14.146], [-7.844, 4.071, -14.154], [-3.91, 7.414, -13.923], [-8.863, 1.524, -13.809], [-5.121, 4.772, -13.611], [-1.845, 4.796, -13.16], [-5.429, 1.622, -13.119], [-4.848, -3.196, -12.962], [-0.877, -0.01, -12.812], [-6.383, -1.437, -12.284], [-2.536, 1.902, -12.146], [-7.887, 0.401, -12.179], [-7.961, 2.686, -11.665], [-7.49, -4.182, -11.666], [-2.32, 7.679, -11.63], [-6.397, 4.632, -11.671], [-3.375, -0.994, -11.325], [-4.268, 3.821, -11.356], [-3.339, 5.913, -10.688], [-2.248, 9.712, -10.636], [-5.16, -3.368, -10.658], [-8.543, -1.022, -10.555], [-4.1, 1.566, -10.512], [-2.201, 3.664, -10.476], [-6.41, 0.518, -10.492], [-6.123, 2.758, -10.25], [-6.434, -1.659, -10.105], [-7.864, 4.33, -9.696], [-3.821, -2.19, -7.606], [-3.856, 0.18, -8.373], [-3.824, 6.608, -8.405], [-7.68, -0.016, -8.446], [-5.74, -3.379, -8.403], [-1.966, 9.974, -8.29], [-1.914, 3.351, -8.178], [-5.836, 3.339, -8.028], [-1.915, 7.727, -7.53], [-5.825, 1.074, -7.428], [-7.649, -2.197, -7.473], [-1.919, 1.128, -7.443], [-3.861, 4.465, -7.43], [-7.762, 4.46, -7.392], [-7.693, -2.221, -5.104], [-1.923, 7.773, -5.104], [-5.77, 1.11, -5.104], [-7.693, 4.442, -5.104], [-1.923, 1.11, -5.104], [-3.846, 4.442, -5.104], [-3.846, -2.221, -5.104], [-5.77, -1.11, -4.318], [-7.693, 2.221, -4.318], [-3.846, 2.221, -4.318], [-5.77, 5.552, -4.318], [-7.693, -4.442, -4.318], [-1.923, 5.552, -4.318], [-1.923, -1.11, -4.318], [-5.77, -1.11, -1.963], [-7.693, 2.221, -1.963], [-3.846, 2.221, -1.963], [-5.77, 5.552, -1.963], [-7.693, -4.442, -1.963], [-1.923, 5.552, -1.963], [-1.923, -1.11, -1.963], [-3.846, 0.0, -1.178], [-5.77, 3.331, -1.178], [-1.923, 3.331, -1.178], [-3.846, 6.662, -1.178], [-5.77, -3.331, -1.178], [-7.693, 0.0, -1.178], [-1.923, 9.993, -1.178], [-3.846, 0.0, 1.178], [-5.77, 3.331, 1.178], [-1.923, 3.331, 1.178], [-3.846, 6.662, 1.178], [-5.77, -3.331, 1.178], [-7.693, 0.0, 1.178], [-1.923, 9.993, 1.178], [-1.923, 1.11, 1.963], [-3.846, 4.442, 1.963], [-7.693, -2.221, 1.963], [-1.923, 7.773, 1.963], [-3.846, -2.221, 1.963], [-5.77, 1.11, 1.963], [-7.693, 4.442, 1.963], [-1.923, 1.11, 4.318], [-3.846, 4.442, 4.318], [-7.693, -2.221, 4.318], [-1.923, 7.773, 4.318], [-3.846, -2.221, 4.318], [-5.77, 1.11, 4.318], [-7.693, 4.442, 4.318], [-7.693, -4.442, 5.104], [-1.923, 5.552, 5.104], [-5.77, -1.11, 5.104], [-7.693, 2.221, 5.104], [-1.923, -1.11, 5.104], [-3.846, 2.221, 5.104], [-5.77, 5.552, 5.104], [-1.992, 5.488, 7.37], [-1.949, -1.144, 7.43], [-5.792, 5.511, 7.442], [-7.707, -4.58, 7.493], [-5.843, -1.095, 7.476], [-7.632, 2.154, 7.47], [-3.859, 2.127, 7.594], [-5.745, -3.332, 8.126], [-3.856, 6.637, 8.154], [-1.901, 9.829, 8.26], [-1.897, 3.359, 8.319], [-7.916, -0.086, 8.356], [-3.831, -0.138, 8.39], [-5.722, 3.413, 8.434], [-7.573, -3.324, 9.476], [-3.659, 3.194, 9.821], [-5.138, 5.435, 9.946], [-5.952, 0.896, 10.024], [-7.022, 3.638, 10.32], [-3.141, 6.972, 10.324], [-8.966, 2.195, 10.344], [-5.465, -3.998, 10.487], [-1.752, 4.242, 10.678], [-8.615, -0.155, 10.714], [-3.283, 1.274, 11.055], [-6.999, -1.866, 11.098], [-5.05, 3.245, 11.57], [-3.797, -1.675, 11.531], [-7.911, -5.169, 11.614], [-2.704, 8.426, 12.084], [-6.358, 5.023, 12.292], [-2.769, 2.944, 12.514], [-3.669, 5.639, 12.638], [-5.986, -3.146, 12.66], [-4.768, 1.143, 12.769], [-7.551, 2.38, 12.747], [-6.5, -0.501, 12.749], [-2.323, 0.242, 12.809], [-8.484, -2.277, 12.792], [-0.279, -0.127, 14.072], [-2.208, -1.843, 14.071], [-4.548, -0.981, 14.125], [-6.065, -5.126, 14.118], [-4.062, -3.446, 14.129], [-0.776, 2.347, 14.151], [-5.068, 3.468, 14.475], [-8.906, 0.074, 14.296], [-2.299, 4.142, 14.744], [-6.14, 0.825, 14.774], [-2.961, 1.03, 15.413], [-6.78, -2.306, 15.353], [-3.891, 6.024, 15.432], [-7.776, 2.682, 15.458], [-3.604, -2.087, 16.075], [-7.48, -5.434, 16.058], [-2.749, 8.566, 16.455], [-6.629, 5.269, 16.522], [-1.323, 3.041, 16.659], [-5.18, -0.295, 16.684], [-1.78, 5.49, 16.711], [-5.664, 2.138, 16.77], [-3.671, 3.848, 16.771], [-7.559, 0.495, 16.704], [-6.996, -3.988, 17.976], [-3.148, -0.666, 17.979], [-5.103, -2.349, 17.982], [-1.261, 0.986, 17.978], [-7.446, -1.55, 18.032], [-3.631, 1.774, 18.043], [-7.966, 2.92, 18.218], [-4.12, 6.268, 18.232], [-5.216, 3.608, 18.639], [-1.325, 6.939, 18.613], [-5.857, 0.478, 19.31], [-1.979, 3.798, 19.285], [-6.817, 5.488, 19.342], [-2.968, 8.812, 19.263], [-6.491, -2.654, 20.004], [-2.668, 0.668, 19.974], [-3.814, -1.952, 20.382], [-7.546, -5.286, 20.345], [-4.177, 2.497, 20.502], [-8.066, -0.884, 20.528], [-4.722, 4.952, 20.599], [-8.539, 1.642, 20.586], [-6.627, 3.342, 20.658], [-2.715, 6.65, 20.547]]}}, {"contact_face": "(0001)", "contact_strains_percent": [3.2, 3.2], "area_angstrom2": 89.7, "formula": "Ni64Si108Y21", "electron_barrier_eV": 0.53, "hole_barrier_eV": 0.59, "interface_energy_J_per_m2": -0.34, "depth_of_the_deepest_atom_whose_bonding_differs_from_the_bulks_angstrom": 3.9, "k_mesh": [4, 4, 1], "largest_force_eV_per_angstrom": 0.063, "relaxation_settled": true, "thickest_mixed_layer_angstrom": 2.8, "contact_atoms": 85, "contact_atoms_over_3.6_angstrom_from_the_semiconductors": 43, "structure_from_the_learned_potential": {"lattice_angstrom": [[-1.923, 9.993, 0.0], [-7.693, -6.662, 0.0], [2.134, -3.54, 36.726]], "species": ["Y", "Y", "Y", "Y", "Ni", "Ni", "Ni", "Ni", "Y", "Y", "Y", "Y", "Ni", "Ni", "Ni", "Ni", "Ni", "Si", "Ni", "Ni", "Ni", "Ni", "Ni", "Si", "Ni", "Si", "Si", "Si", "Si", "Si", "Si", "Si", "Si", "Si", "Si", "Ni", "Si", "Si", "Si", "Si", "Si", "Si", "Si", "Si", "Si", "Si", "Si", "Si", "Si", "Si", "Si", "Si", "Si", "Si", "Si", "Si", "Si", "Si", "Si", "Si", "Si", "Si", "Si", "Si", "Si", "Si", "Si", "Si", "Si", "Si", "Si", "Si", "Si", "Si", "Si", "Si", "Si", "Si", "Si", "Si", "Si", "Si", "Si", "Si", "Si", "Si", "Si", "Si", "Si", "Si", "Si", "Si", "Si", "Si", "Si", "Si", "Si", "Si", "Si", "Si", "Si", "Si", "Si", "Si", "Si", "Si", "Si", "Si", "Si", "Si", "Si", "Si", "Si", "Si", "Si", "Si", "Si", "Si", "Si", "Si", "Y", "Ni", "Si", "Si", "Si", "Ni", "Ni", "Si", "Ni", "Si", "Si", "Si", "Si", "Ni", "Ni", "Ni", "Ni", "Ni", "Ni", "Si", "Si", "Ni", "Si", "Ni", "Si", "Y", "Y", "Y", "Y", "Ni", "Ni", "Ni", "Ni", "Y", "Y", "Y", "Y", "Ni", "Ni", "Ni", "Ni", "Ni", "Ni", "Ni", "Ni", "Ni", "Ni", "Ni", "Ni", "Ni", "Ni", "Ni", "Ni", "Y", "Y", "Y", "Y", "Ni", "Ni", "Ni", "Ni", "Ni", "Ni", "Ni", "Ni", "Ni", "Ni", "Ni", "Ni", "Ni", "Ni", "Ni", "Ni"], "cartesian_positions_angstrom": [[-5.985, -0.905, -15.181], [-6.935, 4.207, -14.986], [-3.338, 7.302, -14.916], [-2.158, 2.324, -14.902], [-7.033, -3.788, -14.456], [-4.072, 4.571, -14.454], [-3.06, -0.393, -14.44], [-7.991, 1.226, -14.413], [-5.218, 1.862, -13.918], [-0.13, -0.024, -13.808], [-1.141, 5.197, -13.808], [-4.441, -2.901, -13.244], [-6.853, 0.008, -12.615], [-5.476, 4.09, -12.514], [-4.264, -0.098, -12.447], [-3.073, 3.622, -12.404], [-3.925, 5.982, -12.402], [-7.746, -4.155, -12.351], [-2.118, -1.235, -12.172], [-7.65, 2.248, -12.024], [-1.943, 7.546, -11.883], [-1.953, 1.213, -11.8], [-7.784, 4.667, -11.78], [-4.063, 1.993, -11.231], [-7.777, -2.141, -11.233], [-5.694, -1.113, -11.092], [-2.185, 5.421, -11.056], [-1.936, 9.871, -10.931], [-5.715, 5.564, -10.871], [-7.835, 0.273, -10.604], [-6.162, 3.039, -10.595], [-3.9, 7.275, -10.53], [-5.956, -3.432, -10.509], [-1.761, 3.079, -10.515], [-3.347, -0.317, -10.456], [-4.008, 4.176, -10.047], [-9.606, 3.334, -8.437], [-5.788, 3.328, -8.286], [-7.685, 0.068, -8.261], [-3.819, 6.741, -8.238], [-3.782, -0.032, -8.193], [-1.909, 3.285, -8.196], [-5.805, -3.341, -8.181], [-3.838, 4.473, -7.531], [-7.725, 4.422, -7.476], [-5.726, 1.108, -7.472], [-1.897, 7.843, -7.454], [-7.708, -2.17, -7.458], [-1.86, 1.067, -7.442], [-3.857, -2.24, -7.427], [-7.693, -2.221, -5.104], [-1.923, 7.773, -5.104], [-5.77, 1.11, -5.104], [-7.693, 4.442, -5.104], [-1.923, 1.11, -5.104], [-3.846, 4.442, -5.104], [-3.846, -2.221, -5.104], [-5.77, -1.11, -4.318], [-7.693, 2.221, -4.318], [-3.846, 2.221, -4.318], [-5.77, 5.552, -4.318], [-7.693, -4.442, -4.318], [-1.923, 5.552, -4.318], [-1.923, -1.11, -4.318], [-5.77, -1.11, -1.963], [-7.693, 2.221, -1.963], [-3.846, 2.221, -1.963], [-5.77, 5.552, -1.963], [-7.693, -4.442, -1.963], [-1.923, 5.552, -1.963], [-1.923, -1.11, -1.963], [-3.846, 0.0, -1.178], [-5.77, 3.331, -1.178], [-1.923, 3.331, -1.178], [-3.846, 6.662, -1.178], [-5.77, -3.331, -1.178], [-7.693, 0.0, -1.178], [-1.923, 9.993, -1.178], [-3.846, 0.0, 1.178], [-5.77, 3.331, 1.178], [-1.923, 3.331, 1.178], [-3.846, 6.662, 1.178], [-5.77, -3.331, 1.178], [-7.693, 0.0, 1.178], [-1.923, 9.993, 1.178], [-1.923, 1.11, 1.963], [-3.846, 4.442, 1.963], [-7.693, -2.221, 1.963], [-1.923, 7.773, 1.963], [-3.846, -2.221, 1.963], [-5.77, 1.11, 1.963], [-7.693, 4.442, 1.963], [-1.923, 1.11, 4.318], [-3.846, 4.442, 4.318], [-7.693, -2.221, 4.318], [-1.923, 7.773, 4.318], [-3.846, -2.221, 4.318], [-5.77, 1.11, 4.318], [-7.693, 4.442, 4.318], [-7.693, -4.442, 5.104], [-1.923, 5.552, 5.104], [-5.77, -1.11, 5.104], [-7.693, 2.221, 5.104], [-1.923, -1.11, 5.104], [-3.846, 2.221, 5.104], [-5.77, 5.552, 5.104], [-5.769, 5.62, 7.44], [-7.691, -4.442, 7.437], [-3.702, 2.158, 7.441], [-1.95, 5.56, 7.473], [-5.738, -0.963, 7.459], [-1.981, -1.152, 7.482], [-7.662, 2.224, 7.542], [-5.599, 3.338, 8.081], [-5.837, -3.182, 8.163], [-1.993, 9.958, 8.26], [-7.736, -0.001, 8.355], [-1.844, 3.355, 8.363], [-3.881, 6.644, 8.358], [-3.787, -0.002, 8.479], [-7.502, 4.506, 9.841], [-8.63, 1.696, 9.963], [-4.902, 3.294, 10.37], [-2.683, 2.178, 10.456], [-6.628, -2.646, 10.447], [-7.328, -0.456, 10.508], [-1.301, 3.974, 10.548], [-0.6, 0.294, 10.601], [-2.918, -0.029, 10.637], [-1.902, 6.272, 10.732], [-4.336, 6.44, 10.751], [-5.032, -0.764, 11.076], [-6.68, 1.844, 11.094], [-4.619, -3.22, 11.477], [-2.932, 8.234, 11.615], [-7.357, -4.292, 11.846], [-4.368, 1.869, 12.088], [-5.049, 4.696, 12.121], [-8.689, 3.181, 12.229], [-3.141, -1.663, 12.389], [-2.821, 3.74, 12.379], [-8.492, -1.525, 12.544], [-8.506, 0.902, 12.558], [-6.295, 0.241, 12.645], [-7.309, 4.978, 12.671], [-1.782, 0.94, 13.243], [-5.939, -2.253, 13.714], [-3.125, 6.221, 13.753], [-6.513, 2.639, 13.993], [-3.824, 3.29, 14.358], [-6.76, -5.099, 14.429], [-7.823, -0.067, 14.538], [-2.888, -1.665, 14.577], [-4.647, 0.436, 15.037], [-1.106, 3.793, 15.057], [-1.892, 8.889, 15.109], [-5.854, 5.536, 15.159], [-2.383, -0.322, 16.496], [-6.333, -3.659, 16.405], [-3.43, 4.68, 16.41], [-7.219, 1.316, 16.482], [-3.861, 7.173, 16.482], [-7.717, 3.827, 16.479], [-2.921, 2.165, 16.411], [-6.773, -1.18, 16.426], [-4.389, -1.996, 16.466], [-0.53, 1.325, 16.415], [-5.288, 2.989, 16.463], [-1.517, 6.33, 16.488], [-2.95, 5.984, 18.391], [-6.724, 2.726, 18.388], [-1.964, 1.13, 18.377], [-5.858, -2.301, 18.356], [-0.995, 3.84, 18.416], [-4.85, 0.491, 18.39], [-1.952, 8.815, 18.438], [-5.83, 5.499, 18.366], [-2.934, -1.716, 18.393], [-6.801, -5.041, 18.379], [-3.845, 3.29, 18.396], [-7.718, -0.095, 18.386], [-1.464, 6.318, 20.304], [-5.317, 3.024, 20.359], [-0.508, 1.314, 20.319], [-4.408, -1.966, 20.282], [-3.413, 4.654, 20.346], [-7.25, 1.308, 20.296], [-2.438, -0.33, 20.283], [-6.336, -3.663, 20.312], [-3.858, 7.186, 20.303], [-7.748, 3.82, 20.321], [-2.937, 2.169, 20.322], [-6.785, -1.179, 20.326]]}, "structure_relaxed_in_r2scan": {"lattice_angstrom": [[-1.923, 9.993, 0.0], [-7.693, -6.662, 0.0], [2.148, -3.556, 36.693]], "species": ["Y", "Y", "Y", "Y", "Ni", "Ni", "Ni", "Ni", "Y", "Y", "Y", "Y", "Ni", "Ni", "Ni", "Ni", "Ni", "Si", "Ni", "Ni", "Ni", "Ni", "Ni", "Si", "Ni", "Si", "Si", "Si", "Si", "Si", "Si", "Si", "Si", "Si", "Si", "Ni", "Si", "Si", "Si", "Si", "Si", "Si", "Si", "Si", "Si", "Si", "Si", "Si", "Si", "Si", "Si", "Si", "Si", "Si", "Si", "Si", "Si", "Si", "Si", "Si", "Si", "Si", "Si", "Si", "Si", "Si", "Si", "Si", "Si", "Si", "Si", "Si", "Si", "Si", "Si", "Si", "Si", "Si", "Si", "Si", "Si", "Si", "Si", "Si", "Si", "Si", "Si", "Si", "Si", "Si", "Si", "Si", "Si", "Si", "Si", "Si", "Si", "Si", "Si", "Si", "Si", "Si", "Si", "Si", "Si", "Si", "Si", "Si", "Si", "Si", "Si", "Si", "Si", "Si", "Si", "Si", "Si", "Si", "Si", "Si", "Y", "Ni", "Si", "Si", "Si", "Ni", "Ni", "Si", "Ni", "Si", "Si", "Si", "Si", "Ni", "Ni", "Ni", "Ni", "Ni", "Ni", "Si", "Si", "Ni", "Si", "Ni", "Si", "Y", "Y", "Y", "Y", "Ni", "Ni", "Ni", "Ni", "Y", "Y", "Y", "Y", "Ni", "Ni", "Ni", "Ni", "Ni", "Ni", "Ni", "Ni", "Ni", "Ni", "Ni", "Ni", "Ni", "Ni", "Ni", "Ni", "Y", "Y", "Y", "Y", "Ni", "Ni", "Ni", "Ni", "Ni", "Ni", "Ni", "Ni", "Ni", "Ni", "Ni", "Ni", "Ni", "Ni", "Ni", "Ni"], "cartesian_positions_angstrom": [[-6.008, -0.887, -15.181], [-6.933, 4.254, -14.985], [-3.376, 7.308, -14.902], [-2.176, 2.317, -14.863], [-7.065, -3.772, -14.426], [-4.064, 4.578, -14.449], [-3.075, -0.396, -14.446], [-7.987, 1.231, -14.425], [-5.24, 1.886, -13.897], [-0.113, -0.028, -13.787], [-1.161, 5.228, -13.8], [-4.486, -2.876, -13.197], [-6.82, -0.01, -12.633], [-5.496, 4.118, -12.538], [-4.257, -0.068, -12.448], [-3.083, 3.661, -12.353], [-3.918, 6.002, -12.422], [-7.709, -4.193, -12.302], [-2.132, -1.245, -12.207], [-7.647, 2.205, -12.022], [-1.98, 7.581, -11.835], [-1.933, 1.201, -11.777], [-7.765, 4.623, -11.744], [-4.041, 2.002, -11.212], [-7.778, -2.165, -11.256], [-5.697, -1.096, -11.063], [-2.191, 5.436, -11.021], [-1.92, 9.897, -10.915], [-5.694, 5.566, -10.852], [-7.854, 0.226, -10.621], [-6.17, 3.051, -10.613], [-3.931, 7.293, -10.524], [-5.95, -3.44, -10.524], [-1.754, 3.065, -10.515], [-3.32, -0.333, -10.468], [-4.028, 4.134, -10.011], [-9.607, 3.34, -8.449], [-5.792, 3.332, -8.294], [-7.696, 0.052, -8.274], [-3.814, 6.745, -8.239], [-3.798, -0.022, -8.202], [-1.89, 3.285, -8.195], [-5.79, -3.338, -8.188], [-3.825, 4.474, -7.534], [-7.719, 4.424, -7.477], [-5.744, 1.116, -7.476], [-1.894, 7.844, -7.456], [-7.694, -2.179, -7.456], [-1.864, 1.069, -7.444], [-3.846, -2.234, -7.426], [-7.693, -2.221, -5.104], [-1.923, 7.773, -5.104], [-5.77, 1.11, -5.104], [-7.693, 4.442, -5.104], [-1.923, 1.11, -5.104], [-3.846, 4.442, -5.104], [-3.846, -2.221, -5.104], [-5.77, -1.11, -4.318], [-7.693, 2.221, -4.318], [-3.846, 2.221, -4.318], [-5.77, 5.552, -4.318], [-7.693, -4.442, -4.318], [-1.923, 5.552, -4.318], [-1.923, -1.11, -4.318], [-5.77, -1.11, -1.963], [-7.693, 2.221, -1.963], [-3.846, 2.221, -1.963], [-5.77, 5.552, -1.963], [-7.693, -4.442, -1.963], [-1.923, 5.552, -1.963], [-1.923, -1.11, -1.963], [-3.846, 0.0, -1.178], [-5.77, 3.331, -1.178], [-1.923, 3.331, -1.178], [-3.846, 6.662, -1.178], [-5.77, -3.331, -1.178], [-7.693, 0.0, -1.178], [-1.923, 9.993, -1.178], [-3.846, 0.0, 1.178], [-5.77, 3.331, 1.178], [-1.923, 3.331, 1.178], [-3.846, 6.662, 1.178], [-5.77, -3.331, 1.178], [-7.693, 0.0, 1.178], [-1.923, 9.993, 1.178], [-1.923, 1.11, 1.963], [-3.846, 4.442, 1.963], [-7.693, -2.221, 1.963], [-1.923, 7.773, 1.963], [-3.846, -2.221, 1.963], [-5.77, 1.11, 1.963], [-7.693, 4.442, 1.963], [-1.923, 1.11, 4.318], [-3.846, 4.442, 4.318], [-7.693, -2.221, 4.318], [-1.923, 7.773, 4.318], [-3.846, -2.221, 4.318], [-5.77, 1.11, 4.318], [-7.693, 4.442, 4.318], [-7.693, -4.442, 5.104], [-1.923, 5.552, 5.104], [-5.77, -1.11, 5.104], [-7.693, 2.221, 5.104], [-1.923, -1.11, 5.104], [-3.846, 2.221, 5.104], [-5.77, 5.552, 5.104], [-5.772, 5.621, 7.44], [-7.698, -4.44, 7.443], [-3.695, 2.156, 7.447], [-1.949, 5.57, 7.477], [-5.751, -0.959, 7.467], [-1.994, -1.153, 7.482], [-7.674, 2.212, 7.516], [-5.606, 3.326, 8.063], [-5.827, -3.186, 8.169], [-2.005, 9.956, 8.27], [-7.74, 0.018, 8.353], [-1.844, 3.37, 8.366], [-3.89, 6.643, 8.369], [-3.796, -0.008, 8.487], [-7.527, 4.478, 9.816], [-8.686, 1.646, 10.027], [-4.933, 3.245, 10.384], [-2.68, 2.188, 10.492], [-6.623, -2.658, 10.46], [-7.333, -0.479, 10.525], [-1.279, 3.966, 10.544], [-0.617, 0.277, 10.618], [-2.92, -0.011, 10.651], [-1.915, 6.245, 10.759], [-4.306, 6.491, 10.772], [-5.035, -0.789, 11.054], [-6.712, 1.824, 11.083], [-4.591, -3.23, 11.476], [-2.934, 8.243, 11.698], [-7.392, -4.346, 11.803], [-4.363, 1.852, 12.115], [-5.046, 4.722, 12.067], [-8.686, 3.164, 12.234], [-3.171, -1.636, 12.382], [-2.824, 3.75, 12.377], [-8.502, -1.532, 12.561], [-8.488, 0.876, 12.564], [-6.28, 0.244, 12.644], [-7.32, 4.967, 12.633], [-1.773, 0.957, 13.268], [-5.94, -2.276, 13.673], [-3.114, 6.209, 13.764], [-6.522, 2.652, 13.991], [-3.816, 3.269, 14.358], [-6.735, -5.101, 14.432], [-7.804, -0.066, 14.553], [-2.865, -1.65, 14.558], [-4.654, 0.426, 15.035], [-1.093, 3.806, 15.078], [-1.891, 8.882, 15.124], [-5.854, 5.557, 15.144], [-2.368, -0.315, 16.492], [-6.315, -3.647, 16.404], [-3.429, 4.688, 16.397], [-7.205, 1.326, 16.482], [-3.852, 7.166, 16.476], [-7.698, 3.829, 16.476], [-2.909, 2.16, 16.401], [-6.759, -1.18, 16.424], [-4.378, -1.993, 16.45], [-0.526, 1.332, 16.393], [-5.289, 2.998, 16.445], [-1.506, 6.321, 16.489], [-2.953, 5.966, 18.377], [-6.716, 2.721, 18.388], [-1.959, 1.142, 18.367], [-5.828, -2.292, 18.348], [-0.983, 3.841, 18.418], [-4.839, 0.497, 18.379], [-1.96, 8.814, 18.444], [-5.823, 5.494, 18.348], [-2.937, -1.711, 18.377], [-6.799, -5.058, 18.364], [-3.846, 3.281, 18.374], [-7.705, -0.085, 18.381], [-1.456, 6.32, 20.291], [-5.308, 3.032, 20.352], [-0.496, 1.305, 20.308], [-4.4, -1.957, 20.269], [-3.413, 4.65, 20.333], [-7.247, 1.309, 20.295], [-2.426, -0.337, 20.276], [-6.347, -3.666, 20.284], [-3.853, 7.189, 20.288], [-7.759, 3.821, 20.312], [-2.931, 2.168, 20.307], [-6.781, -1.187, 20.317]]}}], "notes_on_the_results": {"notes": ["in all of its cells the two crystals have mixed, so the interface isn't abrupt: the barrier there is that of the mixed layer found, and not of the contact's own crystal and face, and the interface energy includes the heat of that reaction, as far as this thin cell and short search let it go", "the search could add or remove atoms at the chemical potentials given, as if from a reservoir, and the interface energy includes what that gained; had the two crystals been their only source, with pure elements left over, the same cells would give −0.45 J/m², or less if those elements reacted in turn"]}, "run_times": ["structure search with the learned potential PET-MAD, 4 runs (188 to 218 atoms): 1,272 to 2,123 s each on 16 vCPUs (AMD EPYC, Intel Xeon).", "r²SCAN relaxation in our DFT code, 4 runs (188 to 218 atoms): 255 to 354 s each on 16 vCPUs (AMD EPYC, Intel Xeon).", "r²SCAN single point in our DFT code (218 atoms): 1,026 s on 60 vCPUs (AMD EPYC).", "r²SCAN single point in our DFT code, 3 runs (188 to 193 atoms): 159 to 198 s each on 60 vCPUs (AMD EPYC)."]}